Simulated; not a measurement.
{"formula": "NiRh12Ir3", "space_group": "P4/mmm", "property": "Mössbauer parameters", "of": {"nucleus": "193Ir"}, "method": {"name": "r²SCAN", "program": "dft", "known_error": "These runs use the DFT code's usual PAW data, as the ground state did."}, "notes": ["The hyperfine field rests on the calculated magnetic order, leaves out its orbital and dipolar parts, which can be as large, and isn't given as a value. It has hardly been tested at this nucleus, and may be several times off.", "Spin–orbit coupling is left out, which can move the gradients at and beside Ir. In our tests it moved some heavy elements' by next to nothing, and Bi's in Bi₂Se₃ by over half.", "The gradients are those of the magnetic state, whose order, uneven filling of the orbitals or slight distortion can give a site a gradient or an asymmetry that the structure's symmetry forbids.", "The remaining notes are on the crystal's structure and ground state.", "r²SCAN can give a metal moments that are too large, or that the real one lacks, and can choose the wrong order."], "caution": "Some of these results are doubtful; see the notes after them.", "values": {"sites": {"Ir1": {"isomer_shift_mm_per_s": 0.69, "quadrupole_splitting_mm_per_s": 0.11, "contact_hyperfine_field_T": null}, "Ir2": {"isomer_shift_mm_per_s": 0.71, "quadrupole_splitting_mm_per_s": -0.14, "Vzz_1e21_V_per_m2": -0.9, "asymmetry": 0, "Vzz_axis": "along c", "contact_hyperfine_field_T": null}}, "mean_isomer_shift_mm_per_s": 0.7}, "structure": {"cell": {"a": 3.797, "c": 15.148}, "sites": [["Ni", "1a", 0, 0, 0], ["Rh", "1c", 0.5, 0.5, 0], ["Rh", "1d", 0.5, 0.5, 0.5], ["Rh", "2h", 0.5, 0.5, 0.2487], ["Rh", "4i", 0, 0.5, 0.1225], ["Rh", "4i", 0, 0.5, 0.3738], ["Ir", "1b", 0, 0, 0.5], ["Ir", "2g", 0, 0, 0.2468]], "relaxed_in": "r²SCAN", "starting_structure": "a calculated one from the Alexandria database"}, "ground_state": {"method": "r²SCAN", "program": "dft", "energy_above_hull_meV_per_atom": 18, "magnetic_order": "ferromagnetic", "kind_of_order_is_decided_in_this_method": false}, "notes_on_the_results": {"notes": ["The parameters are for atoms at rest. Velocities are for the γ ray of 73 keV. The splitting has the sign of eQVzz, for the ground level's tabulated quadrupole moment Q of +751 mb (Stone, IAEA, INDC(NDS)-0833, 2021). A site's number counts its element's sites in the structure's order.", "At Ir1, a coarser mesh of k-points changes the quadrupole splitting by 0.05 mm/s.", "So its gradient, in 10²¹ V/m², isn't given as a value: Vzz = +0.71 along c and η = 0.", "At Ir1 the calculation gives a contact hyperfine field of +5.7 T, counted as positive along the crystal's net spin moment.", "At Ir2, a coarser mesh of k-points changes the quadrupole splitting by 0.02 mm/s.", "At Ir2 the calculation gives a contact hyperfine field of −11.0 T, counted as positive along the crystal's net spin moment.", "By Löwdin's projections in the DFT code, Ir1's d orbitals hold 7.85 electrons, and dxy + dx²−y² − (dxz + dyz)/2 − dz² is 0.00, with z along the axis of Vzz; Ir2's d orbitals hold 7.82 electrons, and dxy + dx²−y² − (dxz + dyz)/2 − dz² is 0.00, with z along the axis of Vzz. These counts move charge from anions to cations, so they compare only between sites with like neighbours, and to about 0.03 electron. A positive imbalance makes Vzz more positive, but uneven p orbitals, which aren't counted, often outweigh it.", "The isomer shift is against Ir metal, from the density at the nucleus by a straight line that is fitted to the measured shifts of 7 sites. So few sites make the known error itself unsure, and five of them are complex ions, which we calculated in salts of our own choice.", "The remaining notes are on the crystal's structure and ground state.", "The magnetic order is undecided, since the lowest states are too close to rank with confidence."]}, "run_times": {"this_property": ["r²SCAN single point with electric field gradients (16 atoms, 864 k-points, spin-polarised): 3.2 min on 16 vCPUs (Intel Xeon).", "r²SCAN single point with electric field gradients on a coarser k-mesh as a check (16 atoms, 392 k-points, spin-polarised): 3.3 min on 4 vCPUs (Intel Xeon).", "r²SCAN single point (16 atoms, 1,296 k-points, spin-polarised): 4.6 min on 16 vCPUs (Intel Xeon).", "Together these used 2.3 vCPU-hours."]}}